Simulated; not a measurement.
{"formula": "CaPdF6", "space_group": "R-3", "property": "Seebeck coefficient against doping and temperature", "of": {"carriers": "electrons"}, "method": {"name": "Boltzmann equation at a constant relaxation time, on r²SCAN's bands with spin–orbit coupling", "program": "The DFT code and BoltzTraP2 26.3.1"}, "notes": ["BoltzTraP2 interpolated the bands from 60 k-points that symmetry leaves distinct, and misses further points near the edges by about 1 meV.", "Each mass is that of one parabolic band with as many electrons and the same conductivity or Seebeck coefficient.", "The values without an axis are for grains of all orientations side by side.", "While one sign of carrier conducts, the coefficient depends on how the relaxation time changes with energy, and not on its length. The second set of values has scattering in proportion to the density of states, which in doped crystals missed measurements by more, nearly always falling short, and sometimes had the wrong sign.", "Doping only moves the Fermi level in the static crystal's bands, which is crude at 10²¹ per cm³. Phonon drag and polarons are left out, and whether the crystal can be so doped or so heated isn't calculated.", "The remaining notes are on the crystal's structure and ground state.", "In our tests on compounds of Rh, Ir, Pd, Pt or Au with oxygen or a halogen, the gap in r²SCAN was typically 30 to 50% narrower than HSE06's, which may itself be too wide."], "caution": "Some of these results are doubtful; see the notes after them.", "values": {"net_doping_per_cm3": [1e+18, 1e+19, 1e+20, 1e+21], "seebeck_coefficient_microvolt_per_K": {"300 K": [-816, -618, -420, -226], "600 K": [-869, -671, -472, -273], "900 K": [-885, -686, -488, -288]}, "seebeck_coefficient_with_scattering_by_density_of_states_microvolt_per_K": {"300 K": [-753, -554, -357, -168], "600 K": [-835, -637, -438, -241], "900 K": [-865, -667, -468, -269]}, "seebeck_coefficient_by_axis_microvolt_per_K": {"a": {"300 K": [-812, -614, -416, -221], "600 K": [-866, -668, -470, -271], "900 K": [-883, -685, -486, -286]}, "c": {"300 K": [-825, -627, -429, -234], "600 K": [-874, -676, -477, -278], "900 K": [-888, -689, -491, -291]}}, "conductivity_over_relaxation_time_1e18_per_ohm_m_s": {"300 K": [0.0039, 0.039, 0.39, 3.6], "600 K": [0.0022, 0.022, 0.22, 2.1], "900 K": [0.0015, 0.015, 0.15, 1.5]}, "conductivity_over_relaxation_time_by_axis_1e18_per_ohm_m_s": {"a": {"300 K": [0.0039, 0.039, 0.39, 3.6], "600 K": [0.0022, 0.022, 0.21, 2.1], "900 K": [0.0015, 0.015, 0.15, 1.4]}, "c": {"300 K": [0.0039, 0.039, 0.39, 3.7], "600 K": [0.0024, 0.024, 0.23, 2.3], "900 K": [0.0016, 0.016, 0.16, 1.6]}}, "fermi_level_above_the_conduction_band_bottom_eV": {"300 K": [-0.19, -0.13, -0.07, -0.01], "600 K": [-0.44, -0.32, -0.2, -0.08], "900 K": [-0.7, -0.52, -0.35, -0.16]}, "conductivity_mass_in_electron_masses": {"300 K": [7.2, 7.2, 7.2, 7.8], "600 K": [13, 13, 13, 13], "900 K": [19, 19, 19, 19]}, "seebeck_mass_in_electron_masses": {"300 K": [12, 12, 12, 12], "600 K": [9.2, 9.2, 9.1, 8.8], "900 K": [6.9, 6.9, 6.9, 6.6]}, "highest_power_factor_over_relaxation_time_1e10_W_per_m_K2_s": {"300 K": 18, "600 K": 16, "900 K": 12}, "doping_at_that_power_factor_per_cm3": {"300 K": 1e+21, "600 K": 1e+21, "900 K": 1e+21}, "seebeck_coefficient_at_that_power_factor_microvolt_per_K": {"300 K": -226, "600 K": -273, "900 K": -288}, "gap_of_these_bands_eV": 2.67}, "structure": {"cell": {"a": 5.184, "c": 14.659}, "sites": [["Ca", "3a", 0, 0, 0], ["Pd", "3b", 0, 0, 0.5], ["F", "18f", 0.0373, 0.3653, 0.2432]], "relaxed_in": "r²SCAN", "starting_structure": "a measured one from the Crystallography Open Database"}, "ground_state": {"method": "r²SCAN", "program": "dft", "energy_above_hull_meV_per_atom": 0, "magnetic_order": "none"}, "notes_on_the_results": {"notes": ["The electrons are so heavy that they may hop rather than move in bands, which the calculation assumes.", "The bands have a gap of 2.67 eV, against a gap of 2.70 eV without spin–orbit coupling.", "Within 0.3 eV of their bottom, the conduction bands have minima at the zone-boundary point k = (0, 0.5, 1) (3 valleys), at Γ (one valley, 0.05 eV higher) and at the zone-boundary point k = (0, 0.5, 1) (3 valleys, 0.09 eV higher). Here k is in the reciprocal axes of the conventional cell. Valleys with a barrier of under 15 meV between them count as one.", "The highest power factor is sought among the dopings of 10¹⁷ to 10²¹ per cm³ that give the coefficient the carriers' own sign, and leave the Fermi level within 0.5 eV of the gap. At 300, 600 and 900 K it is still rising at one of those limits."], "on_the_method": {"known_error": "In our only tests with gaps over 1 eV in r²SCAN, on three oxides and TiCoSb, whose gaps reach 2.2 eV, it fell short of all 14 measured coefficients, typically by a third."}}, "run_times": {"this_property": ["r²SCAN+SOC single point with band energies, 2 runs (8 atoms, 98 k-points): 8 s (bands at 36 k-points) and 10 s (bands at 60 k-points) on 16 vCPUs (AMD EPYC).", "BoltzTraP2, band interpolation and Boltzmann transport (8 atoms, 5 bands, 60 irreducible k-points): 5 s on 4 vCPUs (Intel Xeon).", "BoltzTraP2, band interpolation and search for valleys (8 atoms, 5 bands, 60 irreducible k-points): 2 s on 4 vCPUs (Intel Xeon).", "Together these used 5.3 vCPU-minutes."]}}